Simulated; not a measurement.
{"formula": "Ni3Bi4", "space_group": "C2/m", "property": "electric field gradients and quadrupole couplings", "method": {"name": "r²SCAN", "program": "our DFT code", "known_error": "In our tests on 74 crystals, 83 quadrupole couplings of various elements lay typically 10% from the measured ones, and within 25% four times in five, though small ones can be far off."}, "notes": ["The gradients are for atoms at rest. Vzz is the tensor's principal value of largest size. A coupling is the size of eQVzz/h, for the isotope's tabulated quadrupole moment Q (Stone, IAEA, INDC(NDS)-0833, 2021, and for Bi arXiv:2503.19488). A site's number counts its element's sites in the structure's order. The gradients are calculated with harder PAW data than usual, which can change the gradients at elements other than Bi by about a tenth.", "Spin–orbit coupling is left out, which can move the gradients at and beside Bi. In our tests it moved some heavy elements' by next to nothing, and Bi's in Bi₂Se₃ by over half."], "caution": "Some of these results are doubtful; see the notes after them.", "structure": {"cell": {"a": 12.878, "b": 4.038, "c": 6.937, "beta": 123.32}, "sites": [["Ni", "2a", 0, 0, 0], ["Ni", "4i", 0.2458, 0, 0.2422], ["Bi", "4i", 0.1305, 0, 0.7893], ["Bi", "4i", 0.3747, 0, 0.7035]], "relaxed_in": "r²SCAN", "starting_structure": "a calculated one from the Alexandria database"}, "values": {"sites": {"Ni1": {"Vzz_1e21_V_per_m2": -2.94, "asymmetry": 0.07, "isotope": "61Ni", "quadrupole_coupling_size_MHz": 11.5, "highest_NQR_line_MHz": 5.77}, "Ni2": {"Vzz_1e21_V_per_m2": -1.26, "asymmetry": 0.5, "isotope": "61Ni", "quadrupole_coupling_size_MHz": 4.95, "highest_NQR_line_MHz": 2.58}, "Bi1": {"Vzz_1e21_V_per_m2": 17.5, "asymmetry": 0.25, "Vzz_axis": "at 48° to its shortest bond (to Ni)", "isotope": "209Bi", "quadrupole_coupling_size_MHz": 179, "highest_NQR_line_MHz": 29.6}, "Bi2": {"Vzz_1e21_V_per_m2": 27.6, "asymmetry": 0.02, "Vzz_axis": "at 82° to its shortest bond (to Ni)", "isotope": "209Bi", "quadrupole_coupling_size_MHz": 282, "highest_NQR_line_MHz": 46.9}}}, "ground_state": {"method": "r²SCAN", "program": "our DFT code", "energy_above_hull_meV_per_atom": 16, "magnetic_order": "none"}, "notes_on_the_results": {"notes": ["By Löwdin's projections, Bi1's p orbital along the axis of Vzz holds 1.04 electrons, and the two across it 1.13 each on average; Bi2's p orbital along the axis of Vzz holds 1.04 electrons, and the two across it 1.15 each on average. These counts move charge from anions to cations, so they compare only between sites with like neighbours, and to about 0.03 electron. In our tests an imbalance of under 0.2 electron followed the gradient poorly.", "The gradient at Ni1 and Ni2 is less sure than the known error says. In our repeats of gradients over 0.3 × 10²¹ V/m² that passed our other checks, our DFT code's and VASP's sizes differed by over a quarter at 17 of 48 sites of Ni and 12 of 44 of Ir, against 4% of all others.", "At Ni1 and Ni2, a coarser mesh of k-points may change the gradient by up to a quarter, or by 0.04 × 10²¹ V/m² where it is small.", "The remaining notes are on the crystal's structure and ground state.", "The crystal's relaxation moved far from the starting structure."]}, "run_times": {"this_property": ["Our DFT code, r²SCAN single point with electric field gradients, 2 runs (7 atoms, 800 eV cutoff): 67 s (2,560 k-points) and 78 s (1,296 k-points) on 16 vCPUs.", "Our DFT code, r²SCAN single point (7 atoms, 576 k-points): 2.0 min on 4 vCPUs (Intel Xeon).", "Together these used 47 vCPU-minutes."]}}